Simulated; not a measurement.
{"material": "an amorphous solid of 48.0% SiO₂, 52.0% PbO by moles", "nominal_atomic_percent": {"O": 59.68, "Pb": 20.97, "Si": 19.35}, "how_its_cells_were_made": "The learned potential PET-MAD-S 1.6 cooled 6 melts of about 100 atoms (starting temperature 3800 to 4300 K) at 83 to 96 K/ps, with its pressure corrected to DFT's, to 45% of their starting temperature, and then to 300 K in a few ps. VASP, in r²SCAN+rVV10 without spin, then relaxed each glass's atoms and volume at 0 K. Springs kept the hot anions from pairing. So fast a quench leaves more disorder than a real glass has, and the composition may really crystallise or unmix.", "cell": "Number 5 of 6. One cell's values scatter about the glass's.", "atoms_in_the_cell": {"O": 61, "Pb": 21, "Si": 20}, "structure": {"method": "A learned potential's quench, last relaxed in r²SCAN+rVV10 by our DFT code.", "cubic_cell_side_angstrom": 11.812, "positions_angstrom": {"O": [[4.83, 4.92, 1.95], [3.52, 11.08, 8.24], [7.1, 7.08, 7.15], [0.25, 11.72, 10.83], [7.85, 7.9, 4.26], [8.0, 9.18, 8.52], [9.89, 4.05, 4.8], [8.78, 11.21, 6.49], [8.92, 9.15, 2.09], [2.7, 1.6, 3.88], [6.28, 2.51, 2.34], [2.96, 8.45, 7.09], [7.91, 2.35, 4.39], [3.54, 7.68, 10.47], [4.64, 1.54, 9.15], [11.42, 2.0, 7.9], [6.02, 1.5, 6.89], [2.84, 5.89, 0.49], [2.83, 6.15, 3.18], [11.0, 9.35, 4.74], [8.94, 2.63, 1.98], [9.57, 6.74, 2.64], [10.08, 2.79, 10.2], [5.53, 8.34, 8.95], [0.06, 1.95, 4.12], [4.18, 3.31, 7.17], [0.97, 7.05, 7.86], [11.68, 10.37, 8.54], [1.54, 6.91, 5.36], [2.08, 1.48, 8.62], [3.07, 4.5, 9.3], [7.06, 7.3, 1.74], [10.59, 7.46, 9.15], [0.99, 11.3, 4.18], [10.23, 11.57, 3.45], [1.05, 6.77, 10.46], [7.61, 0.31, 2.57], [1.3, 2.41, 11.18], [7.52, 4.43, 6.06], [1.68, 0.63, 1.17], [2.53, 8.76, 3.77], [6.09, 9.57, 6.66], [5.82, 8.56, 11.53], [9.91, 0.32, 9.31], [2.86, 0.21, 10.65], [4.44, 7.58, 1.7], [1.76, 8.33, 0.56], [3.17, 5.75, 6.97], [0.7, 3.65, 2.16], [7.53, 4.92, 3.61], [5.98, 9.68, 2.18], [6.22, 3.51, 8.84], [1.62, 3.6, 7.14], [0.4, 7.09, 3.13], [5.36, 11.81, 4.26], [10.12, 9.94, 10.74], [11.58, 4.95, 9.07], [8.84, 2.2, 7.89], [5.72, 6.11, 10.49], [0.06, 9.89, 2.2], [1.4, 1.12, 6.17]], "Pb": [[4.72, 4.13, 10.67], [7.02, 4.6, 1.46], [10.12, 9.35, 7.13], [7.41, 10.4, 4.58], [7.48, 0.02, 8.17], [11.58, 4.1, 11.11], [8.87, 8.13, 10.35], [2.09, 9.44, 9.03], [9.84, 1.3, 5.62], [11.15, 1.87, 1.85], [5.33, 0.01, 2.04], [10.47, 7.06, 4.7], [9.3, 11.13, 1.29], [11.25, 7.9, 1.22], [2.67, 2.72, 1.73], [5.1, 2.16, 4.74], [3.97, 10.28, 5.98], [0.37, 4.23, 4.27], [2.39, 10.05, 1.94], [6.28, 6.36, 5.2], [8.16, 4.51, 8.21]], "Si": [[10.09, 1.91, 8.89], [1.86, 7.32, 3.81], [0.08, 6.51, 9.13], [8.33, 7.78, 2.7], [2.21, 7.05, 6.82], [1.49, 0.83, 11.38], [1.16, 2.07, 7.46], [8.3, 3.99, 4.69], [3.32, 0.6, 9.13], [5.19, 7.6, 10.34], [5.34, 2.47, 7.97], [10.96, 10.99, 9.87], [5.83, 8.34, 1.34], [3.78, 6.1, 1.86], [1.35, 1.04, 4.54], [2.99, 4.31, 7.73], [11.43, 10.48, 3.68], [6.68, 8.5, 7.78], [7.74, 1.93, 2.75], [2.3, 7.16, 11.41]]}}, "density": {"method": "The volume that VASP's r²SCAN+rVV10 gave after the learned potential's quench.", "known_error": "It was 4% from the measured density (root mean square) in 45 oxide glasses and dense films.", "g_per_cm3": 5.93}, "thermal_conductivity": {"method": "Calculated by the harmonic theory of Allen and Feldman, in r²SCAN+rVV10 without spin, by our plane-wave PAW DFT code. That relaxed the cell's atoms again at its volume, to 0.003 eV/Å, and found its force constants by perturbation theory, at 500 eV and Γ. They were interpolated to 4×4×4 wavevectors, with the long-ranged forces of the Born charges. A mode's diffusivity sums its couplings to the others by the heat flux, and we gave that sum's delta function a Gaussian's standard deviation of 1.1 meV, which is four spacings of the lower half of the modes. The modes have Bose–Einstein statistics, and the structure is frozen at every temperature. Anharmonicity, the long free paths of sound waves, any electrons' heat and a film's interfaces are left out.", "known_error": "It usually reads low, and it failed its check on films. For about 55 bulk oxide glasses at room temperature, it gave a median 0.8 of the measured value, and 0.65 to 1.1 for eight in ten. About a quarter of those were measured as diffusivities, which we multiplied by our own heat capacities. For 19 oxide and nitride films the median was 0.8 too, but that range was 0.5 to 1.6, and it predicted the changes between one laboratory's films no better than assuming none. In–Zn and In–Ga–Zn oxides read 0.45 to 0.75, and no oxide of Hf or Zr could be checked. Other temperatures are nearly unchecked, and the cold values can be much lower still, as Si₃N₄'s was at 100 K.", "at_300_k_w_per_m_k": 0.425, "along_x_y_and_z_at_300_k_w_per_m_k": [0.402, 0.407, 0.466], "by_temperature_w_per_m_k": {"100 K": 0.25, "150 K": 0.319, "200 K": 0.367, "250 K": 0.401, "300 K": 0.425, "400 K": 0.458, "500 K": 0.478, "600 K": 0.491}}, "dielectric_response": {"method": "Perturbation theory in r²SCAN+rVV10 by our DFT code, on a shifted 2×2×2 mesh, with the ions' part from the harmonic modes at Γ. One soft mode can dominate that part in a cell.", "known_error": "These weren't themselves checked against measurements. In 356 oxide cells both constants were a median 2% above those of a method in VASP, whose static constant erred by about 25% against measured oxides. That one was 1.6 to 1.8 times too high for five of nine films with much La or Zr, and only 0.4 to 0.6 of the four highest measured constants, those of Nb₂O₅, SrTa₂O₆, LaLuO₃ and a bismuth borate.", "electronic_dielectric_constant": 3.59, "static_dielectric_constant": 15.2, "mean_born_charges_e": {"O": -2.08, "Pb": 2.84, "Si": 3.35}}, "run_times": ["r²SCAN+rVV10 relaxation, perturbation theory with a field and Allen–Feldman sums in our DFT code (102 atoms): 783 s on 16 vCPUs (AMD EPYC)."]}